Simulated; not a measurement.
{"material": "amorphous SiO₂/largely crystalline HfO₂ with an oxide layer of 75% Ho and 25% Gd", "family": "dipole layers between amorphous silica and largely crystalline hafnia", "design": {"dopant": "Ho", "codopant": "Gd", "share": 25}, "added_cations_1e14_per_cm2": {"Gd": 1.81, "Ho": 5.44}, "method": "Learned potentials made this structure. NEP89 quenched the two films, and PET-MAD relaxed them, and then, with every mass set to 25 u, melted the middle of the stack at 5000 K, held it at 3200 K for 4.5 ps, cooled it to 1400 K in 9 ps and then to 100 K, and relaxed it. r²SCAN in VASP at 420 eV (PAW, Γ point, dipole correction) then relaxed it for up to 12 steps, towards 0.12 eV/Å. Atoms tagged 0 stayed where the potentials put them, and those tagged 2 moved as one body. A threshold shift is the vacuum step of a blank, which is the same stack with a layer of HfO₂, less this stack's. The learned potential is poor for open 4f shells, so it melted Y in place of Gd, and only the DFT relaxation tells the two apart. There Gd is trivalent, with its 4f electrons held in the core, so their levels are left out of the gap. The learned potential is poor for open 4f shells, so it melted Y in place of Ho, and only the DFT relaxation tells the two apart. There Ho is trivalent, with its 4f electrons held in the core, so their levels are left out of the gap. Our DFT code has no PAW file of Eu, Gd or Yb with 4f in the core, so VASP calculated these cells. The undoped ones are our DFT code's.", "check_against_measurements": "This method missed its check: for six elements, differences between mean shifts were 0.32 V off, where 0.25 was allowed and predicting no change gives 0.44. That supports a large change's direction, and not its size. The other quantities are unchecked. Measured with Gd alone, in other stacks: about −0.35 V from a cap of unknown dose, though +0.11 V without the gate's silicon overlayer (Caraveo-Frescas et al., Applied Physics Letters, 2012). No measured shift was compared for Ho.", "limits": "There is no silicon channel, gate metal or fixed charge, and the layer was put at the interface by hand. The potentials have no explicit long-range electrostatics. PET-MAD's energies favour large dipoles more than r²SCAN's do, so it probably exaggerates differences between layers. The slab's free faces can set its gap. The melt's height is fixed by an assumed volume for each oxide, which the added thickness mostly repeats.", "note": "This is one small glass. Its step scatters from glass to glass by 0.6 to 1.2 V, depending on the layer, so only the mean of many is a prediction. A state's shares are of its weight inside VASP's PAW spheres, and another division would give other shares.", "caution": "Some of these results are doubtful; see the notes after them.", "zero_of_the_shifts": "The blank only adds HfO₂ to HfO₂, which should shift nothing, yet its vacuum step lies 0.26 ± 0.05 V from that of the stack with no layer, for an unknown cause. So the zero of these shifts is unsure by about that much, and those from the blank were mostly more negative than the measured ones. This layer's mean shift is negative from the blank and positive from the stack with no layer, so the calculation doesn't show which way it moves a threshold.", "threshold_shift_of_all_cells_V": {"mean": -0.245, "standard_error": 0.076, "cells": 127, "mean_from_the_stack_with_no_layer": 0.015}, "r2SCAN": {"vacuum_step_hafnia_less_silica_eV": -0.869, "slab_gap_eV": 3.913, "highest_filled_state_shares": {"Si": 0.0, "O": 0.94, "Hf": 0.06, "Ho": 0.0, "Gd": 0.0}, "lowest_empty_state_shares": {"Si": 0.0, "O": 0.18, "Hf": 0.81, "Ho": 0.01, "Gd": 0.0}, "threshold_shift_V": -0.524, "largest_force_left_eV_per_angstrom": 0.446, "dopants": {"Gd": {"effective_coordination_number": 5.4, "oxygen_bond_angstrom": 2.293, "share_of_its_oxygens_on_Si": 0.27, "share_of_its_oxygens_on_Hf": 0.55}, "Ho": {"effective_coordination_number": 5.18, "oxygen_bond_angstrom": 2.243, "share_of_its_oxygens_on_Si": 0.43, "share_of_its_oxygens_on_Hf": 0.52}}, "Si_O_Si_bridges": 41, "oxygens_on_one_Si": 14, "O_O_bonds": 0}, "structure_from_the_learned_potentials": {"cell_angstrom": [10.5, 10.5, 29.0], "elements": "Si O O O O O O O O O Si Si O Si O O O O O Si O O Si Si Si O O Si O O O O O Si Si Si Si O O O Si O Si O O Si O Si O O O O O O O Si Si O O Si O Si Si O O Si O O O O O Si Hf Hf O Hf Hf O O O Hf O Hf O O O O O O O O O O O Hf Hf O O O O O O O O O O O Hf O O O Hf O Hf Hf O Hf O O Hf O Hf Hf O O Hf O O Hf O O Hf Hf O Hf O O O Hf O Hf O O Hf O O Ho O O Gd O Ho O O Ho O Ho Ho O Gd O Ho O O", "tags": "01001000000011111010000110011010001111010101011010101011001001100001111011121212221222222221112211222112122112121211121212221112211121211112122111111111111111111111", "positions_angstrom": [[1.001, 0.464, 6.217], [0.719, 9.219, 9.927], [0.733, 9.462, 5.59], [10.414, 1.648, 5.875], [0.732, 7.242, 11.873], [9.079, 9.995, 8.554], [3.467, 5.588, 7.429], [7.79, 6.24, 5.229], [2.524, 7.428, 5.604], [0.857, 7.606, 7.542], [3.625, 1.691, 6.68], [9.263, 5.832, 5.811], [0.468, 2.124, 12.688], [3.984, 9.67, 11.707], [3.834, 0.108, 12.987], [7.273, 7.301, 12.289], [3.735, 3.512, 11.973], [1.061, 4.887, 7.778], [0.033, 9.52, 12.537], [0.24, 6.236, 8.171], [2.949, 3.075, 7.167], [9.174, 3.035, 7.908], [0.988, 7.881, 5.939], [4.89, 4.185, 12.91], [3.45, 2.932, 10.509], [4.939, 6.402, 5.28], [7.831, 2.153, 5.851], [0.625, 2.215, 11.084], [10.472, 6.198, 9.748], [4.55, 7.909, 7.361], [4.744, 2.194, 9.855], [6.599, 3.22, 7.908], [0.977, 0.293, 7.823], [2.572, 4.368, 8.041], [8.705, 8.931, 16.502], [0.04, 10.445, 9.104], [9.683, 5.003, 10.542], [7.429, 9.098, 10.43], [10.41, 6.859, 5.219], [5.132, 8.494, 11.906], [3.802, 6.824, 6.396], [7.576, 2.453, 10.215], [9.294, 2.764, 6.285], [8.331, 4.757, 9.653], [5.089, 1.95, 6.013], [6.462, 7.946, 11.048], [2.984, 4.186, 9.58], [7.906, 3.385, 8.886], [0.137, 3.683, 10.576], [3.947, 0.714, 7.914], [2.177, 1.945, 10.628], [9.305, 6.053, 7.436], [10.318, 1.128, 10.181], [6.349, 5.993, 7.391], [3.537, 7.882, 14.735], [7.119, 2.471, 11.799], [7.565, 9.588, 8.884], [6.233, 4.165, 5.454], [1.728, 7.211, 16.897], [6.339, 5.727, 5.784], [6.504, 0.295, 8.659], [4.974, 0.727, 9.161], [0.96, 8.773, 11.445], [2.498, 0.951, 5.769], [7.126, 8.416, 7.866], [6.422, 2.822, 6.321], [9.533, 4.225, 5.559], [6.335, 3.9, 12.189], [5.822, 7.181, 9.739], [6.133, 1.265, 12.22], [4.35, 10.181, 10.23], [5.906, 7.376, 8.096], [1.919, 0.537, 19.643], [7.91, 1.751, 17.043], [1.154, 0.76, 15.701], [8.89, 6.942, 23.352], [5.383, 4.406, 18.922], [1.886, 8.196, 21.768], [6.537, 1.779, 15.603], [1.889, 0.221, 21.963], [3.638, 9.608, 22.252], [5.388, 8.196, 21.77], [5.438, 0.818, 14.046], [0.142, 5.792, 23.776], [3.638, 2.985, 23.723], [8.889, 5.469, 21.966], [0.139, 8.232, 23.725], [5.387, 2.945, 21.767], [7.135, 2.984, 23.722], [7.138, 8.234, 23.727], [3.64, 0.545, 23.776], [0.039, 4.144, 20.16], [3.807, 0.212, 20.12], [1.392, 4.433, 17.426], [3.639, 4.357, 22.252], [0.139, 9.606, 22.254], [2.109, 9.749, 18.128], [5.068, 2.278, 18.438], [0.139, 2.983, 23.721], [7.138, 0.544, 23.781], [1.889, 2.946, 21.767], [6.636, 9.935, 19.978], [9.885, 8.442, 17.493], [3.639, 5.794, 23.779], [1.652, 2.161, 18.572], [8.888, 8.196, 21.77], [5.391, 0.22, 21.962], [0.936, 8.185, 18.648], [4.115, 4.448, 17.272], [5.388, 5.471, 21.963], [4.037, 1.148, 15.739], [7.138, 9.607, 22.256], [1.536, 6.458, 19.399], [1.89, 6.941, 23.35], [5.659, 1.137, 20.011], [8.683, 5.653, 14.906], [7.497, 5.7, 16.558], [8.888, 0.22, 21.967], [3.717, 4.399, 20.065], [5.389, 1.692, 23.35], [7.528, 1.792, 19.221], [8.888, 1.692, 23.352], [5.388, 6.942, 23.352], [7.137, 5.795, 23.776], [5.846, 6.266, 18.319], [1.801, 4.531, 19.34], [6.824, 3.814, 17.203], [0.139, 0.544, 23.777], [1.89, 1.693, 23.35], [0.434, 9.705, 20.059], [4.519, 8.655, 17.332], [0.336, 5.772, 16.269], [7.137, 4.358, 22.251], [2.598, 8.786, 11.727], [0.14, 4.357, 22.251], [9.553, 2.664, 17.949], [5.78, 6.099, 15.544], [7.12, 4.366, 20.076], [8.752, 3.32, 19.682], [1.891, 5.471, 21.96], [0.641, 2.489, 16.678], [3.635, 8.235, 23.722], [8.888, 2.946, 21.768], [4.934, 2.851, 16.304], [9.271, 5.606, 17.516], [0.552, 3.938, 15.259], [9.463, 7.327, 13.27], [9.192, 9.062, 14.96], [6.105, 9.616, 14.484], [3.965, 6.629, 16.71], [4.82, 3.405, 14.347], [6.262, 8.445, 18.452], [9.377, 5.344, 12.087], [0.711, 6.526, 14.397], [5.721, 7.573, 14.003], [4.449, 5.744, 13.032], [2.979, 9.775, 16.074], [10.126, 0.542, 14.064], [7.999, 10.256, 17.153], [2.47, 6.79, 13.18], [8.37, 2.303, 12.805], [9.509, 3.85, 13.713], [7.537, 7.8, 16.714], [9.294, 2.002, 15.566]]}, "structure_after_r2SCAN": {"cell_angstrom": [10.5, 10.5, 29.0], "elements": "Si O O O O O O O O O Si Si O Si O O O O O Si O O Si Si Si O O Si O O O O O Si Si Si Si O O O Si O Si O O Si O Si O O O O O O O Si Si O O Si O Si Si O O Si O O O O O Si Hf Hf O Hf Hf O O O Hf O Hf O O O O O O O O O O O Hf Hf O O O O O O O O O O O Hf O O O Hf O Hf Hf O Hf O O Hf O Hf Hf O O Hf O O Hf O O Hf Hf O Hf O O O Hf O Hf O O Hf O O Ho O O Gd O Ho O O Ho O Ho Ho O Gd O Ho O O", "tags": "01001000000011111010000110011010001111010101011010101011001001100001111011121212221222222221112211222112122112121211121212221112211121211112122111111111111111111111", "positions_angstrom": [[1.001, 0.464, 6.217], [0.778, 9.199, 9.885], [0.733, 9.462, 5.59], [10.414, 1.648, 5.875], [0.933, 7.2, 11.739], [9.079, 9.995, 8.554], [3.467, 5.588, 7.429], [7.79, 6.24, 5.229], [2.524, 7.428, 5.604], [0.857, 7.606, 7.542], [3.625, 1.691, 6.68], [9.263, 5.832, 5.811], [0.454, 1.998, 12.672], [4.134, 9.663, 11.764], [4.142, -0.045, 13.155], [7.395, 7.208, 12.202], [3.776, 3.553, 11.97], [1.061, 4.887, 7.778], [0.082, 9.412, 12.494], [0.24, 6.236, 8.171], [2.949, 3.075, 7.167], [9.174, 3.035, 7.908], [0.988, 7.881, 5.939], [5.065, 4.136, 12.801], [3.474, 2.948, 10.512], [4.939, 6.402, 5.28], [7.831, 2.153, 5.851], [0.652, 2.16, 11.079], [10.46, 6.166, 9.744], [4.55, 7.909, 7.361], [4.753, 2.221, 9.825], [6.599, 3.22, 7.908], [0.977, 0.293, 7.823], [2.572, 4.368, 8.041], [9.18, 8.844, 16.636], [0.05, 10.414, 9.091], [9.698, 4.971, 10.557], [7.433, 9.08, 10.417], [10.41, 6.859, 5.219], [5.184, 8.386, 11.864], [3.802, 6.824, 6.396], [7.698, 2.349, 10.135], [9.294, 2.764, 6.285], [8.322, 4.738, 9.694], [5.089, 1.95, 6.013], [6.536, 7.864, 11.014], [2.974, 4.189, 9.583], [7.906, 3.385, 8.886], [0.144, 3.634, 10.603], [3.947, 0.714, 7.914], [2.22, 1.937, 10.665], [9.305, 6.053, 7.436], [10.352, 1.091, 10.168], [6.349, 5.993, 7.391], [3.857, 7.821, 14.574], [7.168, 2.402, 11.676], [7.565, 9.588, 8.884], [6.233, 4.165, 5.454], [1.908, 7.242, 16.533], [6.339, 5.727, 5.784], [6.504, 0.295, 8.659], [4.985, 0.738, 9.164], [1.064, 8.753, 11.395], [2.498, 0.951, 5.769], [7.126, 8.416, 7.866], [6.422, 2.822, 6.321], [9.533, 4.225, 5.559], [6.387, 3.842, 11.908], [5.848, 7.123, 9.72], [6.158, 1.186, 12.008], [4.411, 10.211, 10.28], [5.906, 7.376, 8.096], [2.661, 0.508, 19.226], [8.407, 1.791, 16.855], [1.568, 0.688, 15.437], [9.656, 7.05, 22.917], [6.153, 4.192, 18.765], [2.653, 8.304, 21.333], [6.968, 1.714, 15.466], [2.656, 0.33, 21.527], [4.405, 9.716, 21.816], [6.155, 8.304, 21.335], [5.914, 0.752, 13.948], [0.908, 5.9, 23.34], [4.405, 3.094, 23.288], [9.656, 5.578, 21.531], [0.906, 8.34, 23.289], [6.154, 3.054, 21.331], [7.901, 3.092, 23.287], [7.905, 8.343, 23.292], [4.407, 0.653, 23.341], [0.878, 4.38, 19.703], [4.542, -0.035, 19.699], [1.879, 4.447, 17.001], [4.406, 4.465, 21.816], [0.906, 9.715, 21.819], [2.615, 9.723, 17.72], [5.534, 2.106, 18.132], [0.906, 3.092, 23.286], [7.904, 0.653, 23.346], [2.656, 3.055, 21.331], [7.419, 9.97, 19.523], [10.319, 8.295, 17.649], [4.406, 5.903, 23.344], [2.378, 2.176, 18.172], [9.655, 8.305, 21.335], [6.157, 0.329, 21.527], [1.625, 8.116, 18.381], [4.484, 4.3, 17.237], [6.154, 5.579, 21.528], [4.52, 1.048, 15.584], [7.905, 9.715, 21.821], [2.836, 6.442, 18.755], [2.657, 7.05, 22.915], [6.404, 1.114, 19.624], [9.114, 5.726, 14.991], [7.787, 5.809, 16.564], [9.654, 0.328, 21.532], [4.458, 4.312, 19.781], [6.156, 1.8, 22.915], [7.976, 2.222, 18.924], [9.655, 1.801, 22.916], [6.155, 7.05, 22.917], [7.904, 5.904, 23.341], [6.302, 6.097, 18.179], [2.691, 4.421, 18.825], [7.198, 3.823, 16.92], [0.906, 0.653, 23.342], [2.657, 1.802, 22.914], [1.175, 9.769, 19.71], [4.866, 8.46, 17.203], [0.616, 5.702, 16.014], [7.904, 4.466, 21.816], [2.668, 8.927, 11.767], [0.906, 4.466, 21.816], [10.198, 2.489, 17.728], [6.204, 6.108, 15.461], [7.878, 4.645, 19.74], [9.571, 3.807, 19.093], [2.658, 5.58, 21.524], [1.156, 2.476, 16.361], [4.402, 8.344, 23.286], [9.655, 3.054, 21.332], [5.335, 2.789, 16.161], [9.636, 5.215, 17.551], [0.858, 3.911, 14.976], [9.746, 7.235, 13.252], [9.644, 8.772, 15.061], [6.643, 9.546, 14.259], [4.169, 6.496, 16.613], [5.148, 3.33, 14.208], [6.347, 8.237, 18.662], [9.462, 5.299, 12.117], [1.051, 6.422, 14.181], [5.987, 7.536, 13.925], [4.748, 5.702, 12.995], [3.416, 9.724, 15.694], [10.371, 0.32, 14.138], [8.761, 10.39, 16.924], [2.78, 6.752, 12.955], [8.291, 2.272, 12.822], [9.665, 3.68, 13.637], [7.908, 7.857, 17.003], [9.706, 2.052, 15.33]]}, "notes_on_the_results": {"known_limit": "Where our DFT code holds a lanthanide's 4f shell in the core, it uses pslibrary's PAW files with an added f projector. That projector was set by agreement with VASP, so a repeat in VASP isn't wholly independent. "}, "run_times": ["melt and quench of 2 cells with the learned potential PET-MAD, 64 runs (164 atoms): 2,476 to 5,236 s each on 4 vCPUs (AMD EPYC, Intel Xeon).", "r²SCAN relaxation in VASP, 128 runs (164 atoms): 1,748 to 6,874 s each on 16 vCPUs (AMD EPYC, Intel Xeon).", "HSE06 single point in VASP, 4 runs (164 atoms): 1,313 to 2,103 s each on 16 vCPUs (AMD EPYC, Intel Xeon)."]}